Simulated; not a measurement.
{"formula": "La2Rh2Sb", "space_group": "P4/mbm", "property": "plasma frequency and Fermi velocity", "method": {"name": "r²SCAN", "program": "The DFT code and BoltzTraP2 26.3.1", "known_error": "In our tests on 28 metals, its plasma frequencies missed the measured ones by 13% in the median and were mostly too high, most of all in the magnets Fe and FeSn, at 1.7 and 2.6 times the measured."}, "notes": ["BoltzTraP2 interpolated the bands from 605 irreducible k-points. The sums over the Fermi surface are at 300 K, without spin–orbit coupling. The plasma frequency is Drude's, unscreened. All electrons are taken to have one mean free path λ, which isn't calculated. Correlations that make electrons heavier are left out."], "values": {"plasma_frequency_eV": 3.64, "rms_fermi_velocity_1e5_m_per_s": 4.3, "resistivity_times_mean_free_path_1e-16_ohm_m2": 17.5, "lowest_plasma_frequency_eV": 2.88, "highest_plasma_frequency_eV": 3.96, "resistivity_times_mean_free_path_along_best_axis_1e-16_ohm_m2": 15.4, "resistivity_times_mean_free_path_along_worst_axis_1e-16_ohm_m2": 24.4}, "structure": {"cell": {"a": 7.541, "c": 4.087}, "sites": [["La", "4g", 0.1771, 0.6771, 0], ["Rh", "4h", 0.3655, 0.8655, 0.5], ["Sb", "2b", 0, 0, 0.5]], "relaxed_in": "r²SCAN", "starting_structure": "a calculated one from the Alexandria database"}, "ground_state": {"method": "r²SCAN", "program": "dft", "energy_above_hull_meV_per_atom": 128, "magnetic_order": "none"}, "notes_on_the_results": {"notes": ["The plasma frequency is 3.96 eV in the ab plane and 2.88 along c, with a root mean square of 3.64. On their own k-mesh, these sums have 0.64 states per eV and atom at the Fermi level.", "The resistivity times λ is 15.4 × 10⁻¹⁶ Ω m² in the ab plane and 24.4 along c, with a harmonic mean of 17.5.", "The remaining notes are on the crystal's structure and ground state.", "Another structure of this formula, one from Alexandria in space group Immm, lies 60 meV per atom below the crystal."]}, "run_times": {"this_property": ["r²SCAN single point with band energies (10 atoms, 192 k-points, bands at 46 k-points): 33 s on 4 vCPUs (Intel Xeon).", "r²SCAN single point with band energies, 6 runs (10 atoms, 192 k-points): from 14 s (bands at 100 k-points) to 35 s (bands at 320 k-points) on 16 vCPUs (Intel Xeon), summing to 2.5 min.", "BoltzTraP2, band interpolation and Boltzmann transport, 4 runs (10 atoms, 10 bands): from 4 s (46 irreducible k-points) to 6 s (605 irreducible k-points) on 4 vCPUs (AMD EPYC), summing to 19 s.", "Together these used 43 vCPU-minutes."]}}